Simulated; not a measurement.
{"step": "Si3H8* + F* → SiH3SiH2SiH2* + HF*", "face": "tetragonal MoSi₂(110)", "about": "Part of a network of reactions for the thermal atomic layer deposition of MoSi2 on itself. The slab was cut from the crystal at rev-vdW-DF2's lattice (a = 3.215, c = 7.867 Å), and is 6.8 Å thick, with its lowest 50% of atoms held and Mo and Si outermost. In rev-vdW-DF2 its surface energy is 8% above that of the lowest face that was tried, (112), at chemical potentials midway between those of the film's equilibria with its two neighbouring solids. In rev-vdW-DF2's tests of this slab with Cl, CO and an adatom, a finer k-mesh than the energies' moved an energy of adsorption by up to 0.005 eV (0.2%), a wider cell (where the site was the same) by 0.007 eV (0.3%), and more held layers by 0.04 eV (2.1%), where the percentages are of those energies' mean size. The film is taken to be this form of the crystal, though it may grow in another, or be amorphous.", "method": "Plane-wave PAW DFT in our DFT code. rev-vdW-DF2 made the structures and vibrations, from starts that learned potentials proposed, and r²SCAN+rVV10, optB88-vdW and RPBE are single points on those structures. optB88-vdW is close kin to rev-vdW-DF2, so their agreement shows little, and RPBE has no dispersion, so it binds large fragments too weakly. A star marks what is adsorbed. Each fragment is alone in its cell on a clean face, where a film that grows is crowded and rough. Energies are electronic, with no zero-point energy unless they say so. The slab is Mo28Si56, with its lowest 42 atoms held, in a cell of 1.25 nm² by 22.5 Å, with a dipole correction. Its k-mesh is 2×2 shifted for structures and 3×3 for energies, which are extrapolated from a Gaussian smearing of 0.2 eV. Each energy had a search for lower electronic states. rev-vdW-DF2's also tested for a magnet, and the other methods have spin only where it found one. Wavenumbers are with the slab held still, so by the reduced mass the stretch of a bond to one of its atoms is too low, by up to about half where that atom is much the lighter. Reactants and products are each at their lowest found, and apart, from runs that aren't among those timed here. For a metal complex that any cycle doses, a whole silane, H2, O2, O3 and N2O, that is only among the forms in which it lands from the gas. Atoms count as bonded within 1.22 times the sum of their covalent radii plus 0.1 Å, and hollows of different stacking aren't told apart.", "search": "The learned potential PET-MAD began 18 scans and 40 guesses with the bonds half made, and refined the lowest, which it also tried at 24 other places. Another learned potential climbed from 32 copies of the lowest tops. DFT tried 3 of the lowest paths, and a lower one may exist. Moves between sites and conformers are taken to be faster than the step. One calculator jumped between all these structures, which is the likely cause of any warning on its trajectory's energy.", "known_errors": ["Against 15 barriers of small molecules on Ru, Rh, Ir and NiAl, derived from measurements (three are those of functionals that match molecular beams, one of them RPBE), the mean absolute error was 0.41 eV (46% of the mean size) in rev-vdW-DF2, 0.50 (55%) in r²SCAN+rVV10, 0.35 (39%) in optB88-vdW and 0.16 (18%) in RPBE. On average rev-vdW-DF2 put the 7 from the gas 0.56 eV (77%) too low, the 5 splittings on the surface 0.29 eV (31%) too low and the 3 recombinations 0.28 eV (22%) too high. In rev-vdW-DF2, 29 differences between them of over 0.2 eV (0.87 on average) were 58% off, and 86% had the right sign. So rev-vdW-DF2 missed our pass mark (0.2 eV and 25%, with differences under 50% off and 85% right in sign). RPBE met it. Trends between faces are barely tested. No measured case had a halogen, a precursor or a large ligand, or was on Mo or a silicide.", "A random 162 steps were searched again on PET-MAD alone, about three times as hard and from another seed. In rev-vdW-DF2 its top was over 0.1 eV lower (about 14% of a typical barrier) in 24, and that much higher in 11. Only 10 of the lower ones were converged saddles that lead to the products, and those were at most 0.5 eV lower.", "As a test of the program alone, VASP made r²SCAN+rVV10 single points on the same structures for 1099 steps of smaller fragments without spin. Its barriers differed from our DFT code's by a mean 0.004 eV (0.6% of their mean size), and by at most 0.03."], "outcome": "The top is a saddle that was converged on DFT's forces, with a negative curvature along its mode. DFT relaxations from its two sides gave the structures before and after it. Those could stop at 0.05 eV/Å, so either may be a shelf and no true minimum.", "top_above_the_reactants_eV": {"rev-vdW-DF2": 1.24, "r²SCAN+rVV10": 1.36, "optB88-vdW": 1.27, "RPBE": 1.25, "range": "0.12 eV, 9% of their mean size (0.12 eV without RPBE)"}, "reaction_energy_eV": {"rev-vdW-DF2": 0.78, "r²SCAN+rVV10": 0.71, "optB88-vdW": 0.91, "RPBE": 0.74, "range": "0.20 eV, 25% of their mean size (0.20 eV without RPBE)", "signs": "agree"}, "rates": {"about": "By transition-state theory, at kT/h over the highest in free energy of the top and the two sides, with no tunnelling, diffusion or count of equivalent paths. Where two fragments meet, a constant is per site, and is to be multiplied by both coverages. The adsorbate's atoms vibrate harmonically on a rigid slab, with imaginary modes and those under 50 cm⁻¹ raised to that, which understates the entropy of what is loosely bound.", "°C": [200, 300, 400], "forward": {"rev-vdW-DF2_zero_point_change_to_the_top_eV": -0.11, "rev-vdW-DF2_prefactor_over_the_top_at_300_°C_per_s": "7.5e+12", "log10_rate_constant_per_s": {"rev-vdW-DF2": [0.8, 3.0, 4.5], "r²SCAN+rVV10": [-0.5, 1.9, 3.6], "optB88-vdW": [0.5, 2.7, 4.3], "RPBE": [0.7, 2.8, 4.4], "range": [1.3, 1.1, 0.9], "range_without_RPBE": [1.3, 1.1, 0.9]}}, "backward": {"rev-vdW-DF2_zero_point_change_to_the_top_eV": -0.12, "rev-vdW-DF2_prefactor_over_the_top_at_300_°C_per_s": "1.3e+12", "log10_rate_constant_per_s": {"rev-vdW-DF2": [8.5, 9.2, 9.6], "r²SCAN+rVV10": [6.5, 7.5, 8.2], "optB88-vdW": [9.6, 10.0, 10.3], "RPBE": [8.0, 8.7, 9.2], "range": [3.1, 2.5, 2.1], "range_without_RPBE": [3.1, 2.5, 2.1]}}}, "in_rev-vdW-DF2": {"apart": {"Si3H8*": "Si to 1 Mo and 1 Si (×2); H to 1 Mo (×3); Si to 1 Mo and 2 Si", "F*": "F to 1 Mo", "HF*": "F to 1 Mo", "SiH3SiH2SiH2*": "Si to 1 Mo and 2 Si (×2); H to 1 Mo (×3); Si to 1 Mo and 1 Si"}, "along_the_path": {"before": {"eV_against_the_top_on_the_structures_mesh": -1.12, "parting_Si8–H11_Å": 1.51, "forming_H11–F12_Å": 3.49, "bonded": "Si to 1 Mo and 1 Si (×2); H to 1 Mo (×3); Si to 1 Mo and 2 Si; F to 1 Mo"}, "top": {"eV_against_the_top_on_the_structures_mesh": 0.0, "parting_Si8–H11_Å": 1.95, "forming_H11–F12_Å": 1.28, "bonded": "Si to 1 Mo; H to 1 Mo (×3); Si to 1 Mo and 1 Si (×2); F to 1 Mo"}, "after": {"eV_against_the_top_on_the_structures_mesh": -0.33, "parting_Si8–H11_Å": 2.68, "forming_H11–F12_Å": 0.96, "bonded": "Si to 1 Mo; H to 1 Mo (×3); Si to 1 Mo and 1 Si; Si to 1 Mo and 2 Si; F to 1 Mo"}}, "at_the_top": {"bonds_to_the_slab_Å": {"Si1–Mo(s)": [2.65], "H4–Mo(s)": [1.79], "Si5–Mo(s)": [2.67], "Si5–Si(s)": [2.74], "H7–Mo(s)": [1.8], "Si8–Si(s)": [2.43], "Si8–Mo(s)": [2.62], "H9–Mo(s)": [1.81], "F12–Mo(s)": [2.19]}, "own_bonds_Å": {"Si1–H2": 1.5, "Si1–H3": 1.51, "Si1–H4": 1.76, "Si1–Si5": 2.42, "Si5–H6": 1.51, "Si5–H7": 1.78, "Si5–Si8": 2.4, "Si8–H9": 1.81, "Si8–H10": 1.51}, "bader_charge_e": -1.04, "bader_charges_e": {"Si1": 1.54, "Si5": 0.91, "Si8": 0.87, "F12": -0.67}, "work_function_eV": {"clean": 4.45, "with_it": 4.89}, "d_band_centre_of_the_bonded_atoms_when_clean_eV": -0.11, "largest_move_of_a_slab_atom_Å": 0.09, "wavenumbers_cm-1": "1138i 82 107 122 157 170 206 220 244 271 333 348 366 374 383 391 413 456 534 609 630 681 703 801 832 872 895 924 938 1566 1609 1614 2042 2055 2061 2073", "structure_Å": "Si1 0.00 0.00 2.41; H2 0.73 1.12 3.09; H3 -1.04 -0.47 3.40; H4 -1.23 1.02 1.65; Si5 1.36 -1.99 2.32; H6 2.00 -2.15 3.68; H7 2.95 -2.52 1.71; Si8 -0.21 -3.80 2.14; H9 -1.97 -3.65 1.74; H10 -0.61 -4.56 3.38; H11 1.12 -5.18 1.82; F12 1.59 -6.35 2.08; Mo(s) -0.80 0.60 -0.04; Si(s) 0.01 -1.83 -0.06; Mo(s) 2.58 -2.32 -0.04; Si(s) 0.92 -4.38 0.07; Mo(s) -1.67 -3.82 -0.04; Mo(s) 1.74 -6.83 -0.04"}}, "run_times": ["a search for a fragment's poses with the learned potential PET-MAD (95 atoms): 1,350 s on 16 vCPUs (AMD EPYC).", "a search for a step's saddles with the learned potential PET-MAD (96 atoms): 1,824 s on 16 vCPUs (AMD EPYC).", "rev-vdW-DF2 search for a saddle and its ends in our DFT code, with the learned potential PET-MAD choosing the steps, 3 runs (96 atoms): 382 to 8,498 s each on 16 vCPUs (AMD EPYC, Intel Xeon).", "rev-vdW-DF2 relaxation of a slab in our DFT code (84 atoms): 23 s on 16 vCPUs (AMD EPYC).", "rev-vdW-DF2 single point on a slab in our DFT code, with a search for lower electronic states, 3 runs (84 to 96 atoms): 35 to 374 s each on 16 vCPUs (AMD EPYC, Intel Xeon).", "r²SCAN+rVV10 single point on a slab in our DFT code, with a search for lower electronic states, 2 runs (84 to 96 atoms): 251 to 263 s each on 16 vCPUs (Intel Xeon).", "optB88-vdW single point on a slab in our DFT code, with a search for lower electronic states, 2 runs (84 to 96 atoms): 54 to 63 s each on 16 vCPUs (AMD EPYC, Intel Xeon).", "RPBE single point on a slab in our DFT code, with a search for lower electronic states, 2 runs (84 to 96 atoms): 30 to 101 s each on 16 vCPUs (AMD EPYC, Intel Xeon).", "searches for saddles and their ends with a learned potential, and not DFT (96 atoms): 16 s on one shared H100.", "rev-vdW-DF2 force constants of an adsorbate by finite differences in our DFT code, 2 runs (96 atoms): 642 to 1,363 s each on 16 vCPUs (Intel Xeon)."]}